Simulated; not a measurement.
{"formula": "GeVTe4", "space_group": "Cmc2_1", "property": "electric field gradients and quadrupole couplings", "method": {"name": "r²SCAN+rVV10", "program": "dft", "known_error": "In our tests on 74 crystals, none a known magnet or with a U, 83 quadrupole couplings lay typically 10% from the measured ones, but small ones can be far off, and in four salts with nearly degenerate d orbitals Fe's Mössbauer splittings were mostly 1.6 to 3 times too large."}, "notes": ["The gradients are for atoms at rest. Vzz is the tensor's principal value of largest size. A coupling is the size of eQVzz/h, for the isotope's tabulated quadrupole moment Q (Stone, IAEA, INDC(NDS)-0833, 2021). A site's number counts its element's sites in the structure's order.", "Spin–orbit coupling is left out, which can move the gradients at and beside Te. In our tests it moved some heavy elements' by next to nothing, and Bi's in Bi₂Se₃ by over half.", "The gradients are those of the magnetic state, whose order, uneven filling of the orbitals or slight distortion can give a site a gradient or an asymmetry that the structure's symmetry forbids. Where it makes a site's atoms differ, the largest is given. An NQR line leaves out the hyperfine field of that order, which would split it.", "The remaining notes are on the crystal's structure and ground state.", "Without a U, the gap in r²SCAN+rVV10 of a compound with moments on an open d shell can be several times too narrow.", "r²SCAN+rVV10 can choose the wrong magnetic order, or give one to a crystal that really has none."], "values": {"sites": {"Ge": {"Vzz_1e21_V_per_m2": -10.6, "asymmetry": 0.29, "isotope": "73Ge", "quadrupole_coupling_size_MHz": 50.3, "highest_NQR_line_MHz": 8.33}, "V": {"Vzz_1e21_V_per_m2": 3.25, "asymmetry": 0.31, "Vzz_axis": "towards a neighbouring Te", "isotope": "51V", "quadrupole_coupling_size_MHz": 4.09, "highest_NQR_line_MHz": 0.867}, "Te1": {"Vzz_1e21_V_per_m2": 56.5, "asymmetry": 0.18}, "Te2": {"Vzz_1e21_V_per_m2": 41.6, "asymmetry": 0.21}, "Te3": {"Vzz_1e21_V_per_m2": 28.4, "asymmetry": 0.46}, "Te4": {"Vzz_1e21_V_per_m2": -26.9, "asymmetry": 0.07}}}, "structure": {"cell": {"a": 3.937, "b": 15.878, "c": 10.725}, "sites": [["Ge", "4a", 0, 0.2319, 0], ["V", "4a", 0, 0.3432, 0.1836], ["Te", "4a", 0, 0.0273, 0.7183], ["Te", "4a", 0, 0.1067, 0.4988], ["Te", "4a", 0, 0.2733, 0.7563], ["Te", "4a", 0, 0.3781, 0.4538]], "relaxed_in": "r²SCAN+rVV10", "starting_structure": "a calculated one from the Open Quantum Materials Database"}, "ground_state": {"method": "r²SCAN+rVV10", "program": "dft", "energy_above_hull_meV_per_atom": 64, "magnetic_order": "antiferromagnetic"}, "notes_on_the_results": {"notes": ["By Löwdin's projections, V's d orbitals hold 3.89 electrons, and dxy + dx²−y² − (dxz + dyz)/2 − dz² is +0.13, with z along the axis of Vzz. These counts move charge from anions to cations, so they compare only between sites with like neighbours, and to about 0.03 electron. A positive imbalance makes Vzz more positive, but uneven p orbitals, which aren't counted, often outweigh it."]}, "run_times": {"this_property": ["r²SCAN+rVV10 single point with electric field gradients (24 atoms, 160 k-points, spin-polarised): 4.1 min on 16 vCPUs (AMD EPYC).", "r²SCAN+rVV10 single point (24 atoms, 160 k-points, spin-polarised): 5.8 min on 16 vCPUs (AMD EPYC).", "Together these used 2.7 vCPU-hours."]}}